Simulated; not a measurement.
{"subject": "A step of wet etching: the B–O bond of B(OH)₂–OSi(OH)₃, attacked in water by water, with 2 further water molecules", "context": "The cluster is a free molecule that stands for one site of borosilicate glass, with no lattice to hold it. The etchant is met in rinses and every aqueous bath. Clusters and etchants are crossed systematically, so this needn't be a workable etch, and one step's rate isn't a film's etch rate.", "cluster_smiles": "O[Si](O)(O)[O:2][B:1](O)O", "etchant_smiles": "[OH2:3]", "numbered_atoms": "1 is the centre, 2 leaves it, and 3 or an atom like it attacks. Protons on N, O, S and halogens are free to move, so the names are of the starting forms.", "total_charge": 0, "method": {"search": "A learned potential (OrbMol-v2), with a correction for the solvent that we fitted to DFT, searched at random for the complexes, intermediates and saddles, with protons passing directly or by way of the other molecules. It kept only paths on which the named etchant breaks the named bond, though a water may bind the centre too, and which leave the cluster's other bonds whole. So an attack by another of the molecules, on another bond or on a capping group may be faster. Most of that search ran on a quicker network that we taught to copy the potential, which then refined the lowest. All structures are closed shells, so no path by way of radicals, or of the solid's own electrons and holes, was searched.", "structures_and_vibrations": "B3LYP-D4 in PySCF, in a C-PCM continuum of water with SMD's radii (but at least 2 Å for metals), then converged the lowest candidates, followed each saddle downhill to both its ends by relaxations in short steps, and gave the vibrations, by differences of its forces. Its basis is def2-SVP on H to F, and def2-TZVP on heavier atoms without the main groups' f functions, with diffuse functions on N, chalcogens and halogens. Every structure, vibration and energy here is from DFT or beyond. ", "energies": "Final energies are single points by PySCF, in the def2-TZVPD basis with density fitting, in SMD's continuum of water at 25 °C, with SMD18's radii for Br and I and at least 2 Å for each metal. Elements past Kr have def2's scalar-relativistic core potentials, and there is no other relativity, no spin–orbit coupling and no counterpoise correction. The second continuum is C-PCM, with 1.2 times the van der Waals radii (1.32 Å for H, and at least 2.4 Å for metals) and no surface tensions. The values in a vacuum are on the same structures. There most ions with two or more negative charges don't bind their last electrons, which only the basis holds in. CCSD(T) is a composite estimate of its basis limit in a vacuum, with ωB97M-V's solvation energy added: Hartree–Fock in quadruple zeta, MP2's correlation extrapolated from triple and quadruple zeta (both by PySCF), and Psi4's DLPNO-CCSD(T) less its local MP2 in triple zeta, with its normal cut-offs, but for a tight one on pairs and looser ones on triples. The bases are jun-cc-pV(n+d)Z for H, B to F and Al to Cl, cc-pwCVnZ for the d block, and aug-cc-pwCVnZ less its highest diffuse shell for the heavier p block, with core potentials from Cu on. The d block's outer cores and the heavier p block's d shells are correlated, and other cores are frozen. On 14 small reactions of ours, the local approximation was 0.014 eV (0.6% of their mean size) from canonical CCSD(T) on average, and at most 0.04 eV (3%), and bound every complex a little too weakly.", "charges_and_bond_orders": "Charges, Wiberg's bond orders (both in intrinsic atomic orbitals) and frontier levels are ωB97M-V's in SMD. Atoms are numbered by their lines in that point's own structure, and angles are in degrees.", "free_energies": "A free energy adds to each method's energy the zero-point and thermal terms of a rigid rotor and harmonic oscillator, with Grimme's free-rotor entropy for soft modes, at 1 mol/L. Each state is the lowest arrangement that was found for it, with no symmetry number or entropy of conformers, so values are for one bond. Changes of conformer and of hydrogen bonds, the moves of protons away from an intermediate's centre or within the reactants' and products' complexes, and a metal's uptake of water are all taken to be fast.", "barriers_and_rates": "The barrier is the largest rise in free energy along the path, from the separate reactants, their complex, or any intermediate that is reached before that rise's top. B3LYP-D4, with estimated thermal terms, judges which minima off the path are so reached. But where such a minimum seemed deep enough to raise the barrier, and its way in lay within about 30 kJ/mol of that top, ωB97M-V at 25 °C settles it for all methods. Every method's barrier is along the path that is lowest by ωB97M-V, which needn't be its own lowest. Rates are Eyring's, with no tunnelling or recrossing. The continuum is that of pure water at 25 °C at every temperature, which is a rough stand-in for a hot or concentrated bath, and its own entropy is counted in the energy. Bringing molecules together costs a gas's entropy here, so a barrier from the separate reactants probably grows too fast with temperature, by roughly 15 kJ/mol in 100 K, and these rates give no reliable activation energy."}, "known_errors": "These calculations missed their check against measurements, in every method. On 31 measured rates of molecules in water, ωB97M-V's barriers are 13 kJ/mol (17%) off on average, which is over a hundredfold in rate. It orders 49 of 53 clearly different pairs of molecules' rates rightly, but its differences are about as far off as the measured ones are large. Against 19 etch rates of Si, Ge and their compounds, each taken as one site's barrier, it's 27 kJ/mol (30%) off, and orders only 16 of 21 clear pairs rightly, so it doesn't predict selectivities. Its 22 activation energies are 30 kJ/mol (51%) too low on average. No molecule tested an oxidation, fluoride's attack on Si, or any bond of Si or Ge but Si–O, and nothing tested HfO₂, ZrO₂, a low-k film or any III–V compound but AlN. For four reactions of fluoroborates, ωB97M-V's barriers are 16 kJ/mol (17%) off on average. In our own tests, three new searches in place of the one, with an earlier and less thorough way of following them up, moved 102 barriers by 4 kJ/mol (6%) on average, 13 of them by over 10, and by at most 26. Converging and vibrating the structures again in a triple-zeta basis on every atom moved 21 smaller cases' barriers by 1.2 kJ/mol (1.4%) on average, and by at most 4. The forces leave out the grid's response. Adding it, on a finer grid, moved 34 structures' free energies by 0.3 kJ/mol on average (0.4% of a typical barrier), and by at most 3.", "separate_reactants": {"about": "The zero of every level is the cluster alone at 1 mol/L, and the etchant together with its waters at 18.4 mol/L, which is pure water's 55.3 shared among such clusters, each in the continuum.", "cluster": {"centre": "B2", "centre's_charge": 0.99, "centre's_neighbours": [{"atoms": "B2–O4", "group": "O(Si), which leaves", "length_ang": 1.375, "bond_order": 0.94, "charge": -0.89, "hydrogen_bonds_accepted": 0}, {"atoms": "B2–O1", "group": "OH", "length_ang": 1.367, "bond_order": 1.01, "charge": -0.75, "hydrogen_bonds_accepted": 0, "angle_from_the_leaving_atom": 121}, {"atoms": "B2–O3", "group": "OH", "length_ang": 1.369, "bond_order": 1.0, "charge": -0.75, "hydrogen_bonds_accepted": 0, "angle_from_the_leaving_atom": 119}], "highest_filled_eV": -11.565, "lowest_empty_eV": 0.49}, "etchant_with_its_waters": {"molecules": "3 H₂O", "highest_filled_eV": -11.383}}, "mechanism": "associative: the centre takes a new group, and the bond breaks afterwards", "lowest_path_found": [{"point": "the reactants' complex", "molecules": "BSiH₅O₆ + 3 H₂O", "free_energy_at_25_C_kJ_per_mol": {"ωB97M-V": 11.5, "PBE0-D3(BJ)": 6.1, "r²SCAN-D4": 5.2, "LC-ωPBE-D3(BJ)": 13.8, "CCSD(T)": 13.7, "ωB97M-V in C-PCM": 11.0}, "energy_without_thermal_terms_by_ωB97M-V_kJ_per_mol": -45.3, "centre": "B6", "centre's_charge": 0.96, "centre's_neighbours": [{"atoms": "B6–O5", "group": "O(Si), which leaves", "length_ang": 1.378, "bond_order": 0.93, "charge": -0.89, "hydrogen_bonds_accepted": 0}, {"atoms": "B6–O7", "group": "OH", "length_ang": 1.367, "bond_order": 1.03, "charge": -0.76, "hydrogen_bonds_accepted": 0, "angle_from_the_leaving_atom": 123}, {"atoms": "B6–O8", "group": "OH", "length_ang": 1.367, "bond_order": 1.02, "charge": -0.76, "hydrogen_bonds_accepted": 0, "angle_from_the_leaving_atom": 120}]}, {"point": "saddle 1", "what": "Between the two ends of its descents, B6–O9 forms.", "unstable_mode_per_cm": "209i", "that_mode_mostly_changes": ["B6–O9"], "free_energy_at_25_C_kJ_per_mol": {"ωB97M-V": 41.0, "PBE0-D3(BJ)": 40.1, "r²SCAN-D4": 34.9, "LC-ωPBE-D3(BJ)": 46.3, "CCSD(T)": 48.1, "ωB97M-V in C-PCM": 39.2}, "energy_without_thermal_terms_by_ωB97M-V_kJ_per_mol": -26.3, "centre": "B6", "centre's_charge": 0.93, "centre's_neighbours": [{"atoms": "B6–O5", "group": "O(Si), which leaves", "length_ang": 1.4, "bond_order": 0.89, "charge": -0.88, "hydrogen_bonds_accepted": 0}, {"atoms": "B6–O7", "group": "OH", "length_ang": 1.412, "bond_order": 0.88, "charge": -0.74, "hydrogen_bonds_accepted": 1, "angle_from_the_leaving_atom": 117}, {"atoms": "B6–O8", "group": "OH", "length_ang": 1.401, "bond_order": 0.93, "charge": -0.78, "hydrogen_bonds_accepted": 0, "angle_from_the_leaving_atom": 117}, {"atoms": "B6–O9", "group": "OH₂", "length_ang": 1.916, "bond_order": 0.32, "charge": -0.68, "hydrogen_bonds_accepted": 0, "angle_from_the_leaving_atom": 102}]}, {"point": "intermediate 1", "what": "an adduct", "molecules": "BSiH₇O₇ + 2 H₂O", "free_energy_at_25_C_kJ_per_mol": {"ωB97M-V": 40.1, "PBE0-D3(BJ)": 37.8, "r²SCAN-D4": 33.2, "LC-ωPBE-D3(BJ)": 42.4, "CCSD(T)": 47.1, "ωB97M-V in C-PCM": 42.1}, "energy_without_thermal_terms_by_ωB97M-V_kJ_per_mol": -27.9, "centre": "B6", "centre's_charge": 0.92, "centre's_neighbours": [{"atoms": "B6–O5", "group": "O(Si), which leaves", "length_ang": 1.425, "bond_order": 0.84, "charge": -0.9, "hydrogen_bonds_accepted": 0}, {"atoms": "B6–O7", "group": "OH", "length_ang": 1.436, "bond_order": 0.83, "charge": -0.76, "hydrogen_bonds_accepted": 1, "angle_from_the_leaving_atom": 114}, {"atoms": "B6–O8", "group": "OH", "length_ang": 1.424, "bond_order": 0.88, "charge": -0.8, "hydrogen_bonds_accepted": 0, "angle_from_the_leaving_atom": 115}, {"atoms": "B6–O9", "group": "OH₂", "length_ang": 1.685, "bond_order": 0.46, "charge": -0.63, "hydrogen_bonds_accepted": 0, "angle_from_the_leaving_atom": 106}]}, {"point": "saddle 2", "what": "Between the two ends of its descents, H20 moves from O10 to O9, H21 moves from O11 to O5 and H22 moves from O9 to O11.", "unstable_mode_per_cm": "615i", "that_mode_mostly_changes": ["O5–H21", "O11–H21"], "free_energy_at_25_C_kJ_per_mol": {"ωB97M-V": 72.2, "PBE0-D3(BJ)": 65.3, "r²SCAN-D4": 57.0, "LC-ωPBE-D3(BJ)": 69.8, "CCSD(T)": 83.5, "ωB97M-V in C-PCM": 78.9}, "energy_without_thermal_terms_by_ωB97M-V_kJ_per_mol": 12.9, "centre": "B6", "centre's_charge": 0.89, "centre's_neighbours": [{"atoms": "B6–O5", "group": "O(Si), which leaves", "length_ang": 1.593, "bond_order": 0.57, "charge": -0.84, "hydrogen_bonds_accepted": 1}, {"atoms": "B6–O7", "group": "OH", "length_ang": 1.438, "bond_order": 0.86, "charge": -0.8, "hydrogen_bonds_accepted": 0, "angle_from_the_leaving_atom": 108}, {"atoms": "B6–O8", "group": "OH", "length_ang": 1.455, "bond_order": 0.81, "charge": -0.77, "hydrogen_bonds_accepted": 1, "angle_from_the_leaving_atom": 108}, {"atoms": "B6–O10", "group": "OH", "length_ang": 1.459, "bond_order": 0.8, "charge": -0.77, "hydrogen_bonds_accepted": 1, "angle_from_the_leaving_atom": 103}], "other_changing_bonds": [{"atoms": "O5–H21", "length_ang": 1.237, "bond_order": 0.38}, {"atoms": "O9–H22", "length_ang": 1.62, "bond_order": 0.15}, {"atoms": "O11–H21", "length_ang": 1.185, "bond_order": 0.44}]}, {"point": "intermediate 2", "what": "an adduct", "molecules": "BSiH₇O₇ + 2 H₂O", "free_energy_at_25_C_kJ_per_mol": {"ωB97M-V": 59.4, "PBE0-D3(BJ)": 55.2, "r²SCAN-D4": 50.9, "LC-ωPBE-D3(BJ)": 58.6, "CCSD(T)": 66.1, "ωB97M-V in C-PCM": 58.8}, "energy_without_thermal_terms_by_ωB97M-V_kJ_per_mol": 0.9, "centre": "B6", "centre's_charge": 0.92, "centre's_neighbours": [{"atoms": "B6–O5", "group": "OH(Si), which leaves", "length_ang": 1.67, "bond_order": 0.48, "charge": -0.78, "hydrogen_bonds_accepted": 0}, {"atoms": "B6–O7", "group": "OH", "length_ang": 1.422, "bond_order": 0.89, "charge": -0.79, "hydrogen_bonds_accepted": 0, "angle_from_the_leaving_atom": 106}, {"atoms": "B6–O8", "group": "OH", "length_ang": 1.439, "bond_order": 0.83, "charge": -0.76, "hydrogen_bonds_accepted": 1, "angle_from_the_leaving_atom": 106}, {"atoms": "B6–O10", "group": "OH", "length_ang": 1.444, "bond_order": 0.82, "charge": -0.77, "hydrogen_bonds_accepted": 1, "angle_from_the_leaving_atom": 101}]}, {"point": "saddle 3", "what": "Between the two ends of its descents, H20 moves from O5 to O10.", "unstable_mode_per_cm": "601i", "that_mode_mostly_changes": ["O5–H20", "O10–H20"], "free_energy_at_25_C_kJ_per_mol": {"ωB97M-V": 63.9, "PBE0-D3(BJ)": 55.9, "r²SCAN-D4": 48.1, "LC-ωPBE-D3(BJ)": 59.7, "CCSD(T)": 74.4, "ωB97M-V in C-PCM": 71.0}, "energy_without_thermal_terms_by_ωB97M-V_kJ_per_mol": 7.8, "note": "By ωB97M-V, with the thermal terms, it lies under a neighbouring minimum, and so is no barrier from that side.", "centre": "B6", "centre's_charge": 0.89, "centre's_neighbours": [{"atoms": "B6–O5", "group": "O(Si), which leaves", "length_ang": 1.587, "bond_order": 0.57, "charge": -0.84, "hydrogen_bonds_accepted": 1}, {"atoms": "B6–O7", "group": "OH", "length_ang": 1.463, "bond_order": 0.79, "charge": -0.77, "hydrogen_bonds_accepted": 1, "angle_from_the_leaving_atom": 103}, {"atoms": "B6–O8", "group": "OH", "length_ang": 1.454, "bond_order": 0.81, "charge": -0.77, "hydrogen_bonds_accepted": 1, "angle_from_the_leaving_atom": 109}, {"atoms": "B6–O11", "group": "OH", "length_ang": 1.437, "bond_order": 0.86, "charge": -0.8, "hydrogen_bonds_accepted": 0, "angle_from_the_leaving_atom": 108}], "other_changing_bonds": [{"atoms": "O5–H20", "length_ang": 1.224, "bond_order": 0.39}, {"atoms": "O10–H20", "length_ang": 1.194, "bond_order": 0.43}]}, {"point": "intermediate 3", "what": "an adduct", "molecules": "BSiH₆O₇⁻ + H₃O⁺ + H₂O", "free_energy_at_25_C_kJ_per_mol": {"ωB97M-V": 72.2, "PBE0-D3(BJ)": 64.2, "r²SCAN-D4": 56.8, "LC-ωPBE-D3(BJ)": 67.9, "CCSD(T)": 83.3, "ωB97M-V in C-PCM": 85.3}, "energy_without_thermal_terms_by_ωB97M-V_kJ_per_mol": 7.5, "centre": "B6", "centre's_charge": 0.88, "centre's_neighbours": [{"atoms": "B6–O5", "group": "O(Si), which leaves", "length_ang": 1.539, "bond_order": 0.65, "charge": -0.9, "hydrogen_bonds_accepted": 1}, {"atoms": "B6–O7", "group": "OH", "length_ang": 1.447, "bond_order": 0.84, "charge": -0.81, "hydrogen_bonds_accepted": 0, "angle_from_the_leaving_atom": 109}, {"atoms": "B6–O8", "group": "OH", "length_ang": 1.465, "bond_order": 0.8, "charge": -0.78, "hydrogen_bonds_accepted": 1, "angle_from_the_leaving_atom": 110}, {"atoms": "B6–O11", "group": "OH", "length_ang": 1.478, "bond_order": 0.76, "charge": -0.77, "hydrogen_bonds_accepted": 1, "angle_from_the_leaving_atom": 104}]}, {"point": "saddle 4", "what": "Between the two ends of its descents, B6–O5 breaks and H18 moves from O9 to O5.", "unstable_mode_per_cm": "546i", "that_mode_mostly_changes": ["O5–H18", "O9–H18"], "free_energy_at_25_C_kJ_per_mol": {"ωB97M-V": 64.7, "PBE0-D3(BJ)": 56.4, "r²SCAN-D4": 49.7, "LC-ωPBE-D3(BJ)": 60.6, "CCSD(T)": 75.7, "ωB97M-V in C-PCM": 72.8}, "energy_without_thermal_terms_by_ωB97M-V_kJ_per_mol": 10.5, "note": "By ωB97M-V, with the thermal terms, it lies under a neighbouring minimum, and so is no barrier from that side.", "centre": "B6", "centre's_charge": 0.9, "centre's_neighbours": [{"atoms": "B6–O5", "group": "O(Si), which leaves", "length_ang": 1.615, "bond_order": 0.55, "charge": -0.86, "hydrogen_bonds_accepted": 1}, {"atoms": "B6–O7", "group": "OH", "length_ang": 1.449, "bond_order": 0.83, "charge": -0.77, "hydrogen_bonds_accepted": 1, "angle_from_the_leaving_atom": 107}, {"atoms": "B6–O8", "group": "OH", "length_ang": 1.433, "bond_order": 0.86, "charge": -0.8, "hydrogen_bonds_accepted": 0, "angle_from_the_leaving_atom": 107}, {"atoms": "B6–O11", "group": "OH", "length_ang": 1.455, "bond_order": 0.8, "charge": -0.77, "hydrogen_bonds_accepted": 1, "angle_from_the_leaving_atom": 106}], "other_changing_bonds": [{"atoms": "O5–H18", "length_ang": 1.238, "bond_order": 0.38}, {"atoms": "O9–H18", "length_ang": 1.179, "bond_order": 0.45}]}, {"point": "the products' complex", "molecules": "SiH₄O₄ + BH₃O₃ + 2 H₂O", "free_energy_at_25_C_kJ_per_mol": {"ωB97M-V": 10.7, "PBE0-D3(BJ)": 4.4, "r²SCAN-D4": 3.6, "LC-ωPBE-D3(BJ)": 13.1, "CCSD(T)": 12.2, "ωB97M-V in C-PCM": 9.5}, "energy_without_thermal_terms_by_ωB97M-V_kJ_per_mol": -45.5, "centre": "B6", "centre's_charge": 1.0, "centre's_neighbours": [{"atoms": "B6–O5", "group": "OH(Si), which leaves", "length_ang": 5.064, "bond_order": 0, "charge": -0.94, "hydrogen_bonds_accepted": 0}, {"atoms": "B6–O7", "group": "OH", "length_ang": 1.36, "bond_order": 1.03, "charge": -0.77, "hydrogen_bonds_accepted": 0}, {"atoms": "B6–O8", "group": "OH", "length_ang": 1.383, "bond_order": 0.94, "charge": -0.73, "hydrogen_bonds_accepted": 1}, {"atoms": "B6–O10", "group": "OH", "length_ang": 1.372, "bond_order": 1.0, "charge": -0.76, "hydrogen_bonds_accepted": 0}]}], "barrier": {"at_25_C_kJ_per_mol": {"ωB97M-V": 72.2, "PBE0-D3(BJ)": 65.3, "r²SCAN-D4": 57.0, "LC-ωPBE-D3(BJ)": 69.8, "CCSD(T)": 83.5, "ωB97M-V in C-PCM": 85.3}, "range_over_the_methods_kJ_per_mol": 28.3, "that_range_as_percent_of_ωB97M-V's_barrier": 39, "by_ωB97M-V_it_runs": "from the separate reactants to saddle 2", "its_parts_by_ωB97M-V_kJ_per_mol": {"energy_in_a_vacuum": -6.9, "the_continuum": 19.8, "zero_point_energy": 6.0, "thermal_enthalpy": -8.6, "minus_T_times_entropy": 61.9}, "the_same_rise_by_the_structures'_B3LYP-D4_kJ_per_mol": 67.7}, "rates": [{"celsius": 25, "barrier_by_ωB97M-V_kJ_per_mol": 72.2, "log10_of_the_rate_per_second_in_pure_water": {"ωB97M-V": 0.1, "PBE0-D3(BJ)": 1.4, "r²SCAN-D4": 2.8, "LC-ωPBE-D3(BJ)": 0.6, "CCSD(T)": -1.8, "ωB97M-V in C-PCM": -2.1}}, {"celsius": 80, "barrier_by_ωB97M-V_kJ_per_mol": 83.3, "log10_of_the_rate_per_second_in_pure_water": {"ωB97M-V": 0.6, "PBE0-D3(BJ)": 1.6, "r²SCAN-D4": 2.8, "LC-ωPBE-D3(BJ)": 0.9, "CCSD(T)": -1.1, "ωB97M-V in C-PCM": -1.4}}, {"celsius": 160, "barrier_by_ωB97M-V_kJ_per_mol": 99.3, "log10_of_the_rate_per_second_in_pure_water": {"ωB97M-V": 1.0, "PBE0-D3(BJ)": 1.8, "r²SCAN-D4": 2.8, "LC-ωPBE-D3(BJ)": 1.3, "CCSD(T)": -0.4, "ωB97M-V in C-PCM": -0.6}}], "another_path": {"mechanism": "associative: the centre takes a new group, and the bond breaks afterwards", "points": ["the reactants' complex", "saddle 1", "intermediate 1", {"point": "saddle 5", "what": "Between the two ends of its descents, B6–O5 breaks, H20 moves from O10 to O9, H21 moves from O11 to O5 and H22 moves from O9 to O11.", "unstable_mode_per_cm": "472i", "that_mode_mostly_changes": ["O5–H21", "O11–H21"], "free_energy_at_25_C_kJ_per_mol": {"ωB97M-V": 74.0, "PBE0-D3(BJ)": 66.8, "r²SCAN-D4": 58.4, "LC-ωPBE-D3(BJ)": 71.4, "CCSD(T)": 85.6, "ωB97M-V in C-PCM": 79.1}, "energy_without_thermal_terms_by_ωB97M-V_kJ_per_mol": 14.6, "centre": "B6", "centre's_charge": 0.89, "centre's_neighbours": [{"atoms": "B6–O5", "group": "O(Si), which leaves", "length_ang": 1.611, "bond_order": 0.56, "charge": -0.87, "hydrogen_bonds_accepted": 1}, {"atoms": "B6–O7", "group": "OH", "length_ang": 1.459, "bond_order": 0.81, "charge": -0.78, "hydrogen_bonds_accepted": 1, "angle_from_the_leaving_atom": 107}, {"atoms": "B6–O8", "group": "OH", "length_ang": 1.435, "bond_order": 0.86, "charge": -0.8, "hydrogen_bonds_accepted": 0, "angle_from_the_leaving_atom": 106}, {"atoms": "B6–O10", "group": "OH", "length_ang": 1.45, "bond_order": 0.81, "charge": -0.76, "hydrogen_bonds_accepted": 1, "angle_from_the_leaving_atom": 108}], "other_changing_bonds": [{"atoms": "O5–H21", "length_ang": 1.275, "bond_order": 0.34}, {"atoms": "O9–H22", "length_ang": 1.601, "bond_order": 0.16}, {"atoms": "O11–H21", "length_ang": 1.154, "bond_order": 0.47}, {"atoms": "O11–H22", "length_ang": 1.021, "bond_order": 0.67}]}, "the products' complex"], "barrier_at_25_C_kJ_per_mol": {"ωB97M-V": 74.0, "PBE0-D3(BJ)": 66.8, "r²SCAN-D4": 58.4, "LC-ωPBE-D3(BJ)": 71.4, "CCSD(T)": 85.6, "ωB97M-V in C-PCM": 79.1}}, "net_reaction": {"about": "That bond's reaction with the neutral reagent, between separate molecules in the continuum with no explicit water, each at 1 mol/L but for water, which is pure. Against eight measured equilibria, ωB97M-V's net reactions are 28 kJ/mol (109%) too favourable for the four in which HF replaces a borate's OH, and 6 (47%) off on average for the rest.", "smiles": "O + OB(O)O[Si](O)(O)O >> OB(O)O + O[Si](O)(O)O", "free_energy_at_25_C_kJ_per_mol": {"ωB97M-V": -10.5, "PBE0-D3(BJ)": -11.5, "r²SCAN-D4": -11.2, "LC-ωPBE-D3(BJ)": -10.7, "CCSD(T)": -9.6, "ωB97M-V in C-PCM": -9.5}, "energy_without_thermal_terms_by_ωB97M-V_kJ_per_mol": 4.2}, "other_saddles_or_held_points": {"about": "These are the structures' own B3LYP-D4 energies, with no thermal terms, above the reactants' complex. None is on the paths above.", "list": [{"between": ["the products' complex", "intermediate 2"], "is_a_saddle": true, "energy_kJ_per_mol": 52.1, "changing_bonds_ang": ["O–B 1.73"]}, {"between": ["the reactants' complex", "intermediate 2"], "is_a_saddle": true, "energy_kJ_per_mol": 78.3, "changing_bonds_ang": ["O–H 1.37", "O–H 1.72", "O–H 1.10"]}]}, "starts_in_the_search": 9989, "series": ["B–OSi(OH)₃, with OH or F on the centre, in which what changes is the number of F groups on the centre", "B(OH)₂ bound to a bridge, in which what changes is the group that leaves", "B(OH)₂–OSi(OH)₃ with each etchant"], "structures_ang": {"the separate cluster": ["O 2.422 1.452 0.560", "B 1.533 0.458 0.258", "O 1.956 -0.838 0.142", "O 0.203 0.745 0.060", "Si -1.135 -0.137 -0.262", "O -1.400 -1.011 1.094", "O -0.992 -1.056 -1.603", "O -2.360 0.864 -0.652", "H 2.009 2.328 0.617", "H 2.907 -0.954 0.293", "H -2.158 -1.614 1.121", "H -0.351 -1.783 -1.606", "H -2.633 1.546 -0.021"], "the reactants' complex": ["O -0.785 -0.807 2.423", "Si -0.220 0.349 1.408", "O -1.500 1.191 0.867", "O 0.782 1.333 2.234", "O 0.558 -0.371 0.173", "B 1.083 -0.252 -1.096", "O 2.078 0.633 -1.403", "O 0.630 -1.059 -2.102", "O -3.034 -0.112 -0.909", "O 2.845 2.257 0.710", "O -1.578 -2.461 -1.229", "H -0.146 -1.368 2.888", "H -2.097 0.741 0.207", "H 1.540 1.732 1.741", "H 2.371 1.197 -0.651", "H -0.125 -1.623 -1.816", "H -3.029 0.339 -1.767", "H -2.568 -0.966 -1.067", "H 2.840 3.203 0.490", "H 3.734 2.083 1.061", "H -1.949 -3.158 -1.793", "H -1.429 -2.885 -0.368"], "saddle 1": ["O -1.018 1.341 1.535", "Si -0.615 1.756 0.002", "O 0.962 2.183 -0.106", "O -1.532 3.035 -0.441", "O -0.998 0.578 -1.041", "B -0.640 -0.697 -1.497", "O 0.742 -0.967 -1.600", "O -1.450 -1.279 -2.480", "O -1.071 -1.807 0.004", "O 2.382 -0.119 0.385", "O 0.431 -0.929 2.096", "H -0.548 0.561 1.912", "H 1.621 1.480 0.102", "H -1.480 3.847 0.083", "H 0.922 -1.803 -2.053", "H -2.351 -0.925 -2.466", "H -2.003 -1.708 0.256", "H -0.550 -1.583 0.818", "H 1.948 -0.546 -0.395", "H 3.334 -0.273 0.296", "H 1.301 -0.736 1.672", "H 0.613 -1.408 2.918"], "intermediate 1": ["O -1.058 1.448 1.601", "Si -0.621 1.789 0.057", "O 0.957 2.224 -0.050", "O -1.535 3.096 -0.310", "O -0.958 0.560 -0.934", "B -0.638 -0.774 -1.321", "O 0.766 -0.989 -1.530", "O -1.450 -1.301 -2.365", "O -0.987 -1.747 0.009", "O 2.369 -0.092 0.429", "O 0.385 -0.888 2.092", "H -0.628 0.656 1.989", "H 1.615 1.507 0.113", "H -1.452 3.485 -1.192", "H 0.946 -1.852 -1.929", "H -2.354 -0.960 -2.323", "H -1.932 -1.734 0.241", "H -0.481 -1.503 0.845", "H 1.933 -0.534 -0.347", "H 3.320 -0.260 0.353", "H 1.270 -0.691 1.699", "H 0.534 -1.441 2.874"], "saddle 2": ["O -2.958 -0.288 -0.734", "Si -1.573 -0.759 -0.008", "O -0.905 -1.868 -1.012", "O -1.842 -1.304 1.503", "O -0.479 0.473 0.101", "B 0.606 0.645 1.254", "O 1.077 2.003 1.209", "O -0.032 0.366 2.531", "O 1.835 -0.985 -1.703", "O 1.594 -0.379 0.934", "O 0.475 1.203 -1.993", "H -3.583 0.262 -0.238", "H -1.464 -2.544 -1.424", "H -1.257 -0.833 2.153", "H 1.610 2.170 0.419", "H -0.485 1.149 2.878", "H 1.045 -1.555 -1.756", "H 0.993 2.021 -1.897", "H 2.352 -0.333 1.534", "H 1.896 -0.801 -0.728", "H -0.038 0.928 -0.961", "H 1.133 0.430 -2.063"], "intermediate 2": ["O -2.293 0.050 0.989", "Si -0.790 -0.076 1.573", "O -0.328 -1.590 1.940", "O -0.772 0.940 2.844", "O 0.332 0.420 0.418", "B 1.287 -0.510 -0.588", "O 2.395 0.309 -0.942", "O 1.682 -1.652 0.193", "O 0.088 2.837 -0.391", "O 0.354 -0.842 -1.639", "O -2.340 -1.097 -1.418", "H -2.442 -0.388 0.103", "H 0.455 -1.882 1.403", "H 0.014 0.976 3.408", "H 2.159 0.970 -1.608", "H 2.505 -1.485 0.676", "H 0.948 3.270 -0.518", "H 0.254 1.384 0.077", "H -2.575 -2.037 -1.387", "H 0.772 -1.397 -2.314", "H -1.359 -1.077 -1.562", "H -0.345 2.878 -1.259"], "saddle 3": ["O 2.054 -0.730 1.374", "Si 1.550 -1.163 -0.119", "O 2.487 -0.579 -1.316", "O 1.585 -2.790 -0.014", "O 0.012 -0.625 -0.420", "B -0.324 0.757 -1.125", "O 0.076 1.741 -0.119", "O 0.497 0.883 -2.318", "O -1.314 1.337 2.167", "O -1.629 -1.071 1.292", "O -1.719 0.747 -1.469", "H 2.059 0.213 1.597", "H 1.968 0.031 -1.903", "H 1.380 -3.313 -0.803", "H -0.029 2.641 -0.459", "H 0.087 0.441 -3.075", "H -2.518 -1.199 0.922", "H -0.756 1.580 1.378", "H -1.617 -0.160 1.750", "H -0.844 -0.905 0.408", "H -2.284 0.773 -0.684", "H -0.723 1.390 2.934"], "intermediate 3": ["O -2.397 -1.004 -1.810", "Si -0.910 -1.175 -1.150", "O -0.607 -2.716 -0.689", "O 0.041 -0.699 -2.399", "O -0.733 -0.219 0.167", "B 0.248 -0.498 1.321", "O -0.070 0.374 2.432", "O 0.146 -1.895 1.751", "O 1.767 2.169 -0.260", "O -0.699 2.280 -0.224", "O 1.582 -0.274 0.727", "H -3.165 -1.262 -1.280", "H -0.301 -2.731 0.254", "H 0.996 -0.664 -2.244", "H 0.020 1.307 2.193", "H -0.584 -2.010 2.376", "H -1.098 2.526 -1.078", "H 2.144 2.141 -1.154", "H 0.373 2.345 -0.310", "H -0.841 1.257 -0.081", "H 2.279 -0.477 1.367", "H 1.808 1.225 0.091"], "saddle 4": ["O -0.461 -3.006 0.588", "Si -0.453 -1.527 1.287", "O -1.898 -1.086 1.911", "O 0.663 -1.580 2.480", "O -0.031 -0.467 0.109", "B -1.004 0.462 -0.785", "O -2.365 0.034 -0.533", "O -0.631 0.280 -2.156", "O 2.277 0.078 -0.345", "O 1.781 2.578 -0.719", "O -0.777 1.827 -0.336", "H -0.680 -3.781 1.128", "H -2.439 -0.640 1.220", "H 0.738 -0.822 3.080", "H -2.623 -0.691 -1.120", "H 0.267 0.594 -2.332", "H -1.017 1.951 0.594", "H 1.162 -0.233 -0.125", "H 2.217 1.076 -0.559", "H 1.892 2.912 -1.623", "H 2.579 -0.372 -1.152", "H 0.803 2.414 -0.610"], "the products' complex": ["O 0.875 -0.206 -0.120", "Si -0.141 -1.005 -1.134", "O -0.792 -2.239 -0.296", "O 0.651 -1.607 -2.441", "O -1.318 -0.038 -1.712", "B -0.247 -1.059 3.131", "O 0.828 -0.431 2.584", "O -1.241 -1.577 2.321", "O -0.478 2.325 -2.813", "O -0.375 -1.196 4.490", "O 1.550 2.250 -0.906", "H 1.164 0.718 -0.369", "H -1.013 -2.066 0.650", "H 1.431 -2.162 -2.290", "H 0.823 -0.368 1.596", "H -1.962 -2.008 2.806", "H -1.122 3.052 -2.790", "H -1.064 0.810 -2.151", "H 0.361 -0.802 4.983", "H 0.859 2.421 -1.586", "H 1.396 2.913 -0.216", "H -0.186 2.274 -3.737"], "saddle 5": ["O -0.546 -1.492 2.557", "Si 0.199 -0.382 1.615", "O 1.626 -1.063 1.179", "O 0.362 1.041 2.394", "O -0.611 -0.096 0.214", "B -0.612 1.288 -0.610", "O -0.787 2.361 0.362", "O -1.643 1.147 -1.599", "O 1.838 -1.004 -1.759", "O 0.670 1.419 -1.274", "O -0.558 -1.892 -1.409", "H -1.347 -1.234 3.037", "H 2.176 -1.502 1.845", "H 0.007 1.782 1.838", "H -1.717 2.472 0.607", "H -2.494 0.915 -1.203", "H 2.104 -1.205 -0.841", "H -1.160 -1.714 -2.153", "H 1.281 1.973 -0.768", "H 1.499 -0.074 -1.682", "H -0.680 -1.054 -0.624", "H 0.390 -1.686 -1.727"]}, "run_times": ["search by a learned potential (OrbMol-v2) plus a model of solvation, 3 runs (9 to 22 atoms): 172 to 860 s each on 16 vCPUs (AMD EPYC).", "convergence of saddles, with the descents to their ends, by B3LYP-D4 in C-PCM water, in PySCF, 8 runs (22 atoms): 340 to 811 s each on 8 vCPUs (AMD EPYC, Intel Xeon).", "relaxation of the lowest candidates by B3LYP-D4 in C-PCM water, in PySCF, 7 runs (22 atoms): 36 to 366 s each on 8 vCPUs (AMD EPYC, Intel Xeon).", "vibrations by B3LYP-D4 in C-PCM water, in PySCF, 11 runs (13 to 22 atoms): 165 to 681 s each on 16 vCPUs (AMD EPYC, Intel Xeon).", "def2-TZVPD single points in PySCF, in four functionals in SMD water, and in ωB97M-V also in C-PCM and a vacuum, 16 runs (3 to 22 atoms): 18 to 952 s each on 4 vCPUs (AMD EPYC, Intel Xeon).", "relaxation of the lowest candidates by B3LYP-D4 in C-PCM water, in PySCF, 5 runs (3 to 13 atoms): 17 to 233 s each on 4 vCPUs (AMD EPYC).", "vibrations by B3LYP-D4 in C-PCM water, in PySCF, 4 runs (3 to 9 atoms): 7 to 62 s each on 4 vCPUs (AMD EPYC, Intel Xeon).", "search by a learned potential (OrbMol-v2) plus a model of solvation, 3 runs (3 to 9 atoms): 10 to 208 s each on 4 vCPUs (AMD EPYC)."]}